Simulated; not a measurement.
{"formula": "CaPtGaSn", "space_group": "Cmc2_1", "property": "electric field gradients and quadrupole couplings", "method": {"name": "r²SCAN", "program": "dft", "known_error": "These runs use's own PAW data, which differ from the ground state's."}, "notes": ["The gradients are for atoms at rest. Vzz is the tensor's principal value of largest size. A coupling is the size of eQVzz/h, for the isotope's tabulated quadrupole moment Q (Stone, IAEA, INDC(NDS)-0833, 2021).", "Spin–orbit coupling is left out, which can move the gradients at and beside Pt and Sn. In our tests it moved some heavy elements' by next to nothing, and Bi's in Bi₂Se₃ by over half.", "We haven't compared a gradient at Pt with measurement, so the known error doesn't cover it."], "caution": "Some of these results are doubtful; see the notes after them.", "structure": {"cell": {"a": 4.38, "b": 10.661, "c": 7.125}, "sites": [["Ca", "4a", 0, 0.0751, 0], ["Pt", "4a", 0, 0.2079, 0.4768], ["Ga", "4a", 0, 0.3465, 0.7826], ["Sn", "4a", 0, 0.3697, 0.1815]], "relaxed_in": "r²SCAN", "starting_structure": "a calculated one from the Open Quantum Materials Database"}, "values": {"sites": {"Ca": {"Vzz_1e21_V_per_m2": 2.49, "asymmetry": 0.98, "isotope": "43Ca", "quadrupole_coupling_size_MHz": 2.46, "highest_NQR_line_MHz": 0.473}, "Pt": {"Vzz_1e21_V_per_m2": -9.39, "asymmetry": 0.62, "Vzz_axis": "along a"}, "Ga": {"Vzz_1e21_V_per_m2": 7.52, "asymmetry": 0.0, "isotope": "69Ga", "quadrupole_coupling_size_MHz": 31.1, "highest_NQR_line_MHz": 15.5}, "Sn": {"Vzz_1e21_V_per_m2": 7.89, "asymmetry": 0.37}}}, "ground_state": {"method": "r²SCAN", "program": "dft", "energy_above_hull_meV_per_atom": 0, "magnetic_order": "none"}, "notes_on_the_results": {"notes": ["By Löwdin's projections in the DFT code, Pt's d orbitals hold 9.03 electrons, and dxy + dx²−y² − (dxz + dyz)/2 − dz² is −0.02, with z along the axis of Vzz. These counts move charge from anions to cations, so they compare only between sites with like neighbours, and to about 0.03 electron. A positive imbalance makes Vzz more positive, but uneven p orbitals, which aren't counted, often outweigh it.", "The gradient at Pt is what is left of large parts that cancel.", "At Ca, Ga and Sn, a coarser mesh of k-points may change the gradient by up to a quarter, or by 0.04 × 10²¹ V/m² where it is small.", "Where the asymmetry is near 1, Vzz's sign and axis say little."]}, "run_times": {"this_property": ["r²SCAN single point with electric field gradients (8 atoms, 2,304 k-points): 83 s on 4 vCPUs (Intel Xeon).", "r²SCAN single point with electric field gradients on a coarser k-mesh as a check (8 atoms, 1,080 k-points): 2.2 min on 4 vCPUs (Intel Xeon).", "r²SCAN single point (8 atoms, 576 k-points): 49 s on 4 vCPUs (AMD EPYC).", "Together these used 17 vCPU-minutes."]}}